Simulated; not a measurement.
{"material": "amorphous SiO₂/largely crystalline HfO₂ with an oxide layer of 75% Li and 25% Th", "family": "dipole layers between amorphous silica and largely crystalline hafnia", "design": {"dopant": "Th", "codopant": "Li", "share": 75}, "added_cations_1e14_per_cm2": {"Li": 5.44, "Th": 1.81}, "method": "Learned potentials made this structure. NEP89 quenched the two films, and PET-MAD relaxed them, and then, with every mass set to 25 u, melted the middle of the stack at 5000 K, held it at 3200 K for 4.5 ps, cooled it to 1400 K in 9 ps and then to 100 K, and relaxed it. r²SCAN at 500 eV (PAW, Γ point, dipole correction) then relaxed it for up to 12 steps, towards 0.12 eV/Å. Atoms tagged 0 stayed where the potentials put them, and those tagged 2 moved as one body. The undoped stacks' and crystalline oxides' values were calculated beforehand in the DFT code, with the same PAW files. A threshold shift is the vacuum step of a blank, which is the same stack with a layer of HfO₂, less this stack's.", "check_against_measurements": "This method missed its check: for six elements, differences between mean shifts were 0.32 V off, where 0.25 was allowed and predicting no change gives 0.44. That supports a large change's direction, and not its size. The other quantities are unchecked. No measured shift was compared for Li. No measured shift was compared for Th.", "limits": "There is no silicon channel, gate metal or fixed charge, and the layer was put at the interface by hand. The potentials have no explicit long-range electrostatics. PET-MAD's energies favour large dipoles more than r²SCAN's do, so it probably exaggerates differences between layers. The slab's free faces can set its gap. The melt's height is fixed by an assumed volume for each oxide, which the added thickness mostly repeats.", "note": "This is one small glass. Its step scatters from glass to glass by 0.6 to 1.2 V, depending on the layer, so only the mean of many is a prediction. A state's shares are as the DFT code divides it among the atoms, and another division would give other shares.", "zero_of_the_shifts": "The blank only adds HfO₂ to HfO₂, which should shift nothing, yet its vacuum step lies 0.26 ± 0.05 V from that of the stack with no layer, for an unknown cause. So the zero of these shifts is unsure by about that much, and those from the blank were mostly more negative than the measured ones.", "threshold_shift_of_all_cells_V": {"mean": -0.895, "standard_error": 0.072, "cells": 128, "mean_from_the_stack_with_no_layer": -0.631}, "r2SCAN": {"vacuum_step_hafnia_less_silica_eV": -1.154, "slab_gap_eV": 4.22, "highest_filled_state_shares": {"O": 0.95, "Si": 0.0, "Hf": 0.02, "Li": 0.01, "Th": 0.02}, "lowest_empty_state_shares": {"O": 0.41, "Si": 0.0, "Hf": 0.58, "Li": 0.0, "Th": 0.0}, "threshold_shift_V": -0.774, "largest_force_left_eV_per_angstrom": 0.084, "dopants": {"Li": {"effective_coordination_number": 2.81, "oxygen_bond_angstrom": 1.922, "share_of_its_oxygens_on_Si": 0.69, "share_of_its_oxygens_on_Hf": 0.56}, "Th": {"effective_coordination_number": 4.3, "oxygen_bond_angstrom": 2.249, "share_of_its_oxygens_on_Si": 0.78, "share_of_its_oxygens_on_Hf": 0.22}}, "Si_O_Si_bridges": 39, "oxygens_on_one_Si": 18, "O_O_bonds": 0}, "structure_from_the_learned_potentials": {"cell_angstrom": [10.5, 10.5, 28.0], "elements": "O O O O Si O O Si Si Si O O Si O O O O Si Si O O O O O Si Si O Si O O O O O Si Si Si O Si Si Si Si O O O O O O Si O O O O O O O O O O Si Si Si O O Si O O Si O O O Si O O O O O Hf O O Hf O O O O Hf O O O O O O O Hf O Hf O Hf O O Hf O O Hf Hf Hf Hf O Hf Hf O O Hf O O Hf O O O O O O Hf Hf O Hf O O O O O Hf Hf Hf O O Hf O Hf O O Hf O O O O O Li Li Li Th O Li O O O Li Li Th O", "tags": "101101000001100010010001011001010111111110001101100101011110111010010001211112222122122111112211122211121112211212122121211121121212222212211222111111111111111", "positions_angstrom": [[3.885, 9.284, 12.203], [8.428, 9.501, 7.502], [1.314, 2.806, 9.607], [7.082, 7.644, 12.971], [6.46, 1.243, 6.025], [5.899, 7.881, 18.164], [7.334, 5.438, 5.742], [0.918, 10.482, 6.54], [5.293, 10.36, 8.27], [8.407, 6.592, 6.201], [3.147, 2.494, 6.108], [7.295, 0.014, 13.603], [7.234, 1.323, 12.632], [2.041, 4.934, 6.079], [6.105, 4.55, 7.992], [6.341, 0.931, 7.618], [5.27, 10.454, 9.841], [0.314, 2.493, 8.352], [7.405, 8.448, 8.197], [2.194, 9.637, 10.051], [0.814, 1.424, 7.262], [8.409, 8.034, 5.37], [5.873, 8.886, 7.809], [4.572, 5.12, 10.244], [0.693, 5.272, 6.946], [4.56, 2.075, 11.238], [5.076, 2.7, 9.826], [3.574, 0.929, 6.154], [9.287, 2.164, 8.745], [7.603, 2.692, 13.406], [3.861, 0.274, 7.629], [3.21, 1.178, 11.226], [2.281, 0.068, 5.641], [0.76, 9.423, 9.368], [2.888, 3.487, 13.134], [8.492, 6.906, 13.5], [8.096, 3.51, 15.756], [0.98, 6.451, 9.734], [9.379, 1.453, 10.295], [9.97, 0.792, 18.129], [2.713, 10.15, 11.523], [7.872, 6.982, 7.693], [10.147, 10.115, 5.591], [5.003, 0.852, 5.355], [5.732, 1.253, 12.039], [0.196, 7.92, 9.842], [0.218, 3.897, 7.611], [7.45, 4.064, 14.376], [2.359, 6.664, 10.515], [9.927, 5.966, 6.175], [1.153, 6.205, 8.174], [3.807, 6.4, 12.565], [7.592, 0.254, 5.365], [10.096, 2.571, 11.324], [3.555, 4.084, 8.119], [8.118, 1.04, 11.245], [0.188, 5.154, 10.364], [4.895, 7.56, 10.376], [0.745, 3.69, 10.88], [6.264, 4.364, 6.36], [3.938, 6.424, 10.958], [10.236, 0.078, 9.983], [9.79, 7.233, 12.623], [4.898, 4.13, 9.033], [8.252, 5.29, 13.67], [6.743, 2.852, 5.911], [3.355, 4.049, 6.493], [1.772, 4.104, 12.054], [0.94, 9.397, 7.743], [4.732, 4.597, 5.805], [8.635, 9.6, 5.892], [7.632, 8.511, 9.811], [4.565, 9.573, 20.829], [8.502, 7.675, 14.948], [7.993, 9.381, 16.658], [3.048, 4.207, 14.586], [9.466, 4.271, 17.131], [7.334, 0.827, 22.589], [2.036, 9.571, 20.623], [0.794, 2.573, 22.211], [7.333, 7.829, 22.601], [3.191, 8.024, 14.935], [7.333, 4.322, 22.595], [4.89, 4.327, 22.638], [1.723, 9.391, 18.561], [4.89, 7.821, 22.64], [4.569, 2.575, 20.824], [10.475, 9.964, 17.296], [8.384, 4.427, 18.935], [10.169, 2.235, 17.394], [0.226, 4.304, 15.559], [8.793, 6.181, 17.048], [6.038, 2.574, 22.218], [9.812, 9.573, 20.832], [4.242, 8.006, 16.668], [0.735, 4.497, 18.262], [4.314, 0.854, 17.257], [4.891, 0.826, 22.64], [7.284, 6.082, 20.64], [6.037, 9.573, 22.221], [10.493, 1.22, 14.817], [3.149, 7.844, 18.945], [1.222, 2.659, 15.305], [0.788, 6.074, 22.214], [1.747, 2.659, 18.619], [7.026, 9.517, 18.497], [5.857, 0.636, 18.499], [3.45, 7.824, 21.109], [6.033, 6.074, 22.221], [8.567, 0.62, 18.88], [8.447, 7.947, 18.955], [8.697, 7.825, 21.122], [3.41, 6.05, 16.895], [7.283, 9.575, 20.636], [7.283, 6.177, 18.5], [4.567, 6.076, 20.821], [10.146, 4.327, 22.642], [4.967, 2.604, 16.606], [2.087, 7.827, 22.587], [3.228, 0.984, 18.995], [9.813, 6.077, 20.828], [4.691, 4.468, 16.156], [6.845, 8.949, 15.019], [0.735, 0.816, 19.141], [3.453, 4.325, 21.106], [5.359, 9.862, 16.153], [2.397, 2.066, 16.807], [2.04, 2.576, 20.623], [3.144, 4.211, 18.98], [2.087, 4.321, 22.58], [2.146, 6.003, 18.481], [3.455, 0.824, 21.106], [8.701, 4.326, 21.121], [10.146, 0.825, 22.64], [9.816, 2.577, 20.828], [0.792, 9.571, 22.213], [0.773, 7.586, 18.036], [8.704, 0.825, 21.118], [2.086, 0.822, 22.577], [2.134, 2.118, 13.583], [9.661, 8.025, 16.702], [2.037, 6.08, 20.627], [10.144, 7.822, 22.645], [7.289, 2.58, 20.634], [5.967, 5.128, 17.502], [2.951, 9.686, 17.05], [8.762, 1.77, 15.102], [0.694, 0.971, 13.094], [5.322, 6.376, 13.748], [1.8, 7.681, 13.485], [5.69, 7.392, 15.383], [9.13, 7.857, 10.902], [5.922, 4.566, 14.558], [4.246, 3.28, 12.293], [1.47, 9.854, 12.556], [6.519, 2.381, 18.945], [0.748, 10.122, 15.506], [6.012, 9.07, 11.378], [0.489, 8.25, 15.235]]}, "structure_after_r2SCAN": {"cell_angstrom": [10.5, 10.5, 28.0], "elements": "O O O O Si O O Si Si Si O O Si O O O O Si Si O O O O O Si Si O Si O O O O O Si Si Si O Si Si Si Si O O O O O O Si O O O O O O O O O O Si Si Si O O Si O O Si O O O Si O O O O O Hf O O Hf O O O O Hf O O O O O O O Hf O Hf O Hf O O Hf O O Hf Hf Hf Hf O Hf Hf O O Hf O O Hf O O O O O O Hf Hf O Hf O O O O O Hf Hf Hf O O Hf O Hf O O Hf O O O O O Li Li Li Th O Li O O O Li Li Th O", "tags": "101101000001100010010001011001010111111110001101100101011110111010010001211112222122122111112211122211121112211212122121211121121212222212211222111111111111111", "positions_angstrom": [[3.835, 9.278, 12.171], [8.428, 9.501, 7.502], [1.316, 2.81, 9.601], [7.113, 7.569, 12.841], [6.46, 1.243, 6.025], [5.964, 7.886, 18.039], [7.334, 5.438, 5.742], [0.918, 10.482, 6.54], [5.293, 10.36, 8.27], [8.407, 6.592, 6.201], [3.147, 2.494, 6.108], [7.302, -0.05, 13.489], [7.226, 1.291, 12.569], [2.041, 4.934, 6.079], [6.105, 4.55, 7.992], [6.341, 0.931, 7.618], [5.273, 10.477, 9.84], [0.314, 2.493, 8.352], [7.405, 8.448, 8.197], [2.191, 9.609, 10.026], [0.814, 1.424, 7.262], [8.409, 8.034, 5.37], [5.873, 8.886, 7.809], [4.574, 5.119, 10.235], [0.693, 5.272, 6.946], [4.567, 2.06, 11.188], [5.114, 2.7, 9.798], [3.574, 0.929, 6.154], [9.287, 2.164, 8.745], [7.606, 2.649, 13.348], [3.861, 0.274, 7.629], [3.21, 1.182, 11.15], [2.281, 0.068, 5.641], [0.749, 9.413, 9.359], [2.9, 3.496, 13.059], [8.523, 6.854, 13.392], [8.125, 3.494, 15.673], [0.946, 6.444, 9.73], [9.379, 1.443, 10.272], [10.035, 0.801, 17.991], [2.69, 10.174, 11.482], [7.872, 6.982, 7.693], [10.147, 10.115, 5.591], [5.003, 0.852, 5.355], [5.711, 1.236, 12.022], [0.173, 7.915, 9.822], [0.218, 3.897, 7.611], [7.476, 4.036, 14.292], [2.323, 6.643, 10.522], [9.927, 5.966, 6.175], [1.153, 6.205, 8.174], [3.854, 6.417, 12.513], [7.592, 0.254, 5.365], [10.101, 2.553, 11.315], [3.555, 4.084, 8.119], [8.094, 1.041, 11.178], [0.143, 5.145, 10.339], [4.825, 7.586, 10.274], [0.728, 3.695, 10.861], [6.264, 4.364, 6.36], [3.922, 6.431, 10.909], [10.235, 0.069, 9.97], [9.821, 7.184, 12.518], [4.898, 4.13, 9.033], [8.295, 5.236, 13.564], [6.743, 2.852, 5.911], [3.355, 4.049, 6.493], [1.778, 4.136, 12.002], [0.94, 9.397, 7.743], [4.732, 4.597, 5.805], [8.635, 9.6, 5.892], [7.62, 8.514, 9.808], [4.618, 9.583, 20.684], [8.537, 7.628, 14.832], [8.05, 9.371, 16.532], [3.079, 4.19, 14.513], [9.517, 4.288, 17.011], [7.386, 0.836, 22.444], [2.088, 9.581, 20.478], [0.846, 2.583, 22.066], [7.386, 7.839, 22.456], [3.215, 8.025, 14.85], [7.386, 4.332, 22.45], [4.943, 4.337, 22.493], [1.78, 9.412, 18.414], [4.943, 7.831, 22.495], [4.622, 2.585, 20.679], [10.531, 9.978, 17.152], [8.432, 4.423, 18.802], [10.229, 2.249, 17.267], [0.264, 4.328, 15.43], [8.846, 6.184, 16.932], [6.091, 2.584, 22.073], [9.865, 9.582, 20.687], [4.269, 8.004, 16.535], [0.789, 4.506, 18.126], [4.387, 0.852, 17.132], [4.944, 0.835, 22.495], [7.337, 6.092, 20.495], [6.09, 9.583, 22.076], [10.474, 1.254, 14.698], [3.197, 7.858, 18.801], [1.231, 2.664, 15.195], [0.841, 6.084, 22.069], [1.809, 2.671, 18.478], [7.083, 9.518, 18.369], [5.926, 0.644, 18.364], [3.503, 7.833, 20.964], [6.086, 6.084, 22.076], [8.627, 0.627, 18.734], [8.509, 7.958, 18.823], [8.75, 7.835, 20.978], [3.458, 6.049, 16.776], [7.336, 9.585, 20.491], [7.333, 6.186, 18.364], [4.62, 6.085, 20.676], [10.198, 4.337, 22.497], [5.028, 2.602, 16.489], [2.14, 7.836, 22.442], [3.285, 0.988, 18.853], [9.866, 6.087, 20.683], [4.727, 4.464, 16.059], [6.893, 8.916, 14.924], [0.788, 0.821, 19.013], [3.506, 4.334, 20.961], [5.42, 9.857, 16.026], [2.449, 2.074, 16.666], [2.093, 2.586, 20.478], [3.199, 4.218, 18.832], [2.14, 4.33, 22.435], [2.189, 6.014, 18.346], [3.508, 0.834, 20.961], [8.754, 4.335, 20.976], [10.199, 0.835, 22.496], [9.869, 2.587, 20.683], [0.845, 9.581, 22.068], [0.834, 7.592, 17.883], [8.756, 0.834, 20.973], [2.139, 0.831, 22.432], [2.132, 2.125, 13.469], [9.716, 8.028, 16.569], [2.09, 6.09, 20.482], [10.197, 7.832, 22.5], [7.342, 2.589, 20.489], [6.022, 5.119, 17.385], [3.008, 9.707, 16.917], [8.757, 1.767, 15.031], [0.644, 1.045, 12.964], [5.406, 6.33, 13.638], [1.835, 7.727, 13.362], [5.728, 7.373, 15.267], [9.093, 7.838, 10.86], [5.954, 4.551, 14.462], [4.252, 3.279, 12.222], [1.435, 9.926, 12.497], [6.667, 2.418, 18.73], [0.736, 10.142, 15.323], [5.965, 9.034, 11.344], [0.518, 8.274, 15.101]]}, "run_times": ["melt and quench of 2 cells with the learned potential PET-MAD, 64 runs (159 atoms): 2,558 to 6,768 s each on 4 vCPUs (AMD EPYC, Intel Xeon).", "r²SCAN relaxation, 128 runs (159 atoms): 116 to 1,027 s each on 16 vCPUs (AMD EPYC, Intel Xeon).", "HSE06 single point, 4 runs (159 atoms): 545 to 753 s each on 16 vCPUs (Intel Xeon)."]}